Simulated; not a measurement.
{"material": "amorphous SiO₂/largely crystalline HfO₂ with an oxide layer of 75% Eu and 25% Pr", "family": "dipole layers between amorphous silica and largely crystalline hafnia", "design": {"dopant": "Eu", "codopant": "Pr", "share": 25}, "added_cations_1e14_per_cm2": {"Eu": 5.44, "Pr": 1.81}, "method": "Learned potentials made this structure. NEP89 quenched the two films, and PET-MAD relaxed them, and then, with every mass set to 25 u, melted the middle of the stack at 5000 K, held it at 3200 K for 4.5 ps, cooled it to 1400 K in 9 ps and then to 100 K, and relaxed it. r²SCAN in VASP at 420 eV (PAW, Γ point, dipole correction) then relaxed it for up to 12 steps, towards 0.12 eV/Å. Atoms tagged 0 stayed where the potentials put them, and those tagged 2 moved as one body. A threshold shift is the vacuum step of a blank, which is the same stack with a layer of HfO₂, less this stack's. The learned potential is poor for open 4f shells, so it melted Y in place of Eu, and only the DFT relaxation tells the two apart. There Eu is trivalent, with its 4f electrons held in the core, so their levels are left out of the gap. The learned potential is poor for open 4f shells, so it melted La in place of Pr, and only the DFT relaxation tells the two apart. There Pr is trivalent, with its 4f electrons held in the core, so their levels are left out of the gap. Our DFT code has no PAW file of Eu, Gd or Yb with 4f in the core, so VASP calculated these cells. The undoped ones are our DFT code's.", "check_against_measurements": "This method missed its check: for six elements, differences between mean shifts were 0.32 V off, where 0.25 was allowed and predicting no change gives 0.44. That supports a large change's direction, and not its size. The other quantities are unchecked. No measured shift was compared for Eu. No measured shift was compared for Pr.", "limits": "There is no silicon channel, gate metal or fixed charge, and the layer was put at the interface by hand. The potentials have no explicit long-range electrostatics. PET-MAD's energies favour large dipoles more than r²SCAN's do, so it probably exaggerates differences between layers. The slab's free faces can set its gap. The melt's height is fixed by an assumed volume for each oxide, which the added thickness mostly repeats.", "note": "This is one small glass. Its step scatters from glass to glass by 0.6 to 1.2 V, depending on the layer, so only the mean of many is a prediction. A state's shares are of its weight inside VASP's PAW spheres, and another division would give other shares.", "caution": "Some of these results are doubtful; see the notes after them.", "zero_of_the_shifts": "The blank only adds HfO₂ to HfO₂, which should shift nothing, yet its vacuum step lies 0.26 ± 0.05 V from that of the stack with no layer, for an unknown cause. So the zero of these shifts is unsure by about that much, and those from the blank were mostly more negative than the measured ones.", "threshold_shift_of_all_cells_V": {"mean": -0.383, "standard_error": 0.066, "cells": 128, "mean_from_the_stack_with_no_layer": -0.118}, "r2SCAN": {"vacuum_step_hafnia_less_silica_eV": -1.35, "slab_gap_eV": 3.712, "highest_filled_state_shares": {"O": 0.88, "Si": 0.0, "Hf": 0.06, "Eu": 0.06, "Pr": 0.0}, "lowest_empty_state_shares": {"O": 0.15, "Si": 0.0, "Hf": 0.85, "Eu": 0.0, "Pr": 0.0}, "threshold_shift_V": 0.576, "largest_force_left_eV_per_angstrom": 1.397, "dopants": {"Eu": {"effective_coordination_number": 5.22, "oxygen_bond_angstrom": 2.326, "share_of_its_oxygens_on_Si": 0.38, "share_of_its_oxygens_on_Hf": 0.5}, "Pr": {"effective_coordination_number": 4.95, "oxygen_bond_angstrom": 2.401, "share_of_its_oxygens_on_Si": 0.56, "share_of_its_oxygens_on_Hf": 0.22}}, "Si_O_Si_bridges": 43, "oxygens_on_one_Si": 10, "O_O_bonds": 0}, "structure_from_the_learned_potentials": {"cell_angstrom": [10.5, 10.5, 29.0], "elements": "O O O O O O Si O O O O Si O Si O O O O O O Si Si O O O Si O O Si Si O O Si O O O Si Si O O O Si O Si O Si O O O O O Si Si Si O O Si Si O Si O Si O Si O O O Si O O O Si O O O Hf O O O Hf Hf Hf O O O Hf Hf O O O O O O O O O O O Hf O O Hf O Hf O Hf O O Hf Hf O O Hf O O Hf Hf Hf O O O O O Hf Hf Hf O O O O O O Hf O O O Hf Hf O O Hf Hf O O O O Eu Eu Eu O Pr O O O O O O Eu Pr Eu O O Eu O", "tags": "10001101011011010100010001101011110100110100101110011000110110110010001012112222121121221212222111111221211221212112211222212111121221121112221211111111111111111111", "positions_angstrom": [[0.736, 2.378, 12.252], [0.661, 9.747, 8.027], [6.392, 0.08, 5.762], [7.056, 6.276, 7.652], [10.148, 0.005, 12.722], [3.841, 5.362, 9.424], [3.548, 4.322, 8.274], [2.152, 0.441, 13.353], [1.014, 5.761, 5.404], [2.045, 8.474, 9.823], [6.282, 6.455, 12.781], [2.032, 4.522, 5.703], [0.644, 5.619, 16.645], [7.366, 8.831, 9.535], [0.21, 8.219, 5.909], [8.421, 2.256, 9.372], [8.786, 9.761, 6.752], [1.906, 6.002, 10.914], [6.623, 9.384, 8.176], [3.448, 2.837, 8.921], [7.683, 5.137, 8.583], [5.688, 7.488, 11.673], [4.848, 4.446, 7.304], [6.923, 8.059, 5.827], [3.56, 4.6, 5.051], [9.728, 6.98, 9.146], [6.718, 4.276, 9.523], [0.083, 6.417, 7.815], [1.696, 9.966, 9.312], [8.781, 2.547, 7.776], [7.526, 9.927, 10.754], [5.982, 3.272, 13.837], [1.432, 7.538, 11.006], [1.583, 8.125, 12.458], [0.452, 0.403, 5.649], [0.326, 4.834, 13.321], [10.4, 6.648, 6.205], [6.131, 1.59, 6.329], [8.76, 5.777, 9.615], [7.922, 9.143, 13.436], [1.228, 3.154, 5.254], [0.688, 3.309, 13.614], [7.602, 1.926, 6.889], [0.953, 1.858, 6.215], [10.362, 7.333, 10.602], [5.069, 4.354, 5.698], [8.772, 8.273, 8.918], [3.865, 4.615, 12.08], [6.667, 0.829, 13.012], [2.431, 1.623, 6.824], [10.278, 2.245, 7.269], [0.896, 0.767, 12.151], [5.767, 2.16, 12.648], [3.51, 1.493, 8.017], [5.62, 2.829, 5.378], [5.017, 1.381, 7.483], [7.034, 9.906, 12.329], [3.477, 5.654, 10.959], [8.871, 6.285, 5.719], [7.49, 3.141, 10.455], [1.195, 0.33, 10.601], [7.275, 6.494, 6.06], [8.329, 3.811, 11.635], [3.158, 1.656, 13.978], [2.263, 4.556, 7.315], [8.531, 4.134, 7.644], [6.595, 7.604, 10.308], [10.399, 9.663, 6.581], [6.222, 5.468, 5.305], [3.064, 0.186, 8.826], [4.186, 7.098, 11.295], [7.186, 9.444, 6.641], [7.437, 8.967, 19.3], [4.085, 10.168, 23.937], [5.673, 9.534, 17.011], [9.166, 7.747, 19.747], [9.322, 2.521, 21.935], [7.582, 7.728, 23.891], [7.587, 10.17, 23.939], [5.833, 3.769, 23.519], [6.012, 2.458, 19.828], [7.584, 1.11, 22.414], [10.04, 2.747, 14.661], [9.056, 1.204, 18.31], [4.083, 2.475, 23.886], [9.277, 2.494, 16.483], [4.088, 6.355, 22.413], [9.335, 10.491, 22.125], [4.323, 9.078, 19.702], [4.082, 4.918, 23.945], [0.625, 6.812, 20.096], [2.328, 2.515, 21.934], [0.588, 4.915, 23.949], [9.33, 7.769, 21.934], [5.837, 10.492, 22.122], [7.746, 3.803, 19.814], [5.456, 4.147, 18.845], [0.102, 0.825, 16.383], [2.189, 2.594, 19.815], [9.107, 6.299, 18.303], [2.622, 4.169, 18.634], [5.837, 9.02, 23.511], [5.83, 2.518, 21.931], [4.13, 5.348, 17.892], [7.583, 4.92, 23.949], [9.38, 2.586, 19.82], [7.574, 3.841, 16.83], [0.578, 2.473, 23.89], [9.332, 3.77, 23.524], [5.832, 7.767, 19.777], [5.836, 5.239, 22.129], [7.751, 1.209, 15.972], [7.584, 6.358, 22.419], [4.138, 6.542, 20.258], [7.487, 6.529, 20.296], [2.338, 9.017, 23.512], [0.588, 6.352, 22.416], [7.426, 10.283, 17.611], [2.575, 6.668, 18.157], [2.344, 7.764, 21.927], [7.577, 2.476, 23.892], [4.092, 7.726, 23.885], [9.336, 5.243, 22.137], [2.559, 7.876, 19.718], [4.084, 1.106, 22.412], [0.788, 5.232, 18.505], [8.278, 9.03, 16.307], [8.244, 6.525, 14.854], [0.549, 1.2, 20.185], [0.593, 7.723, 23.883], [7.592, 1.337, 20.376], [2.336, 5.237, 22.126], [9.335, 9.021, 23.517], [9.989, 3.589, 18.037], [0.566, 3.82, 20.192], [0.586, 10.164, 23.942], [7.387, 5.107, 18.369], [0.54, 0.209, 18.214], [4.096, 1.628, 20.188], [2.333, 10.489, 22.123], [0.584, 1.105, 22.416], [2.334, 3.768, 23.519], [2.099, 9.395, 18.487], [5.837, 7.767, 21.927], [0.522, 8.678, 15.194], [9.989, 9.009, 18.525], [5.843, 2.575, 15.985], [2.415, 8.685, 14.229], [4.614, 5.232, 13.94], [2.234, 3.003, 14.216], [6.456, 8.036, 15.035], [5.89, 6.576, 18.053], [4.595, 4.545, 16.147], [3.981, 1.258, 15.322], [2.214, 1.464, 18.182], [4.116, 7.294, 14.636], [6.199, 2.398, 11.109], [4.007, 0.117, 18.135], [8.878, 5.73, 12.623], [9.797, 7.192, 16.192], [5.643, 8.99, 12.349], [5.914, 1.421, 18.078], [9.504, 10.256, 14.707], [4.189, 1.797, 12.72]]}, "structure_after_r2SCAN": {"cell_angstrom": [10.5, 10.5, 29.0], "elements": "O O O O O O Si O O O O Si O Si O O O O O O Si Si O O O Si O O Si Si O O Si O O O Si Si O O O Si O Si O Si O O O O O Si Si Si O O Si Si O Si O Si O Si O O O Si O O O Si O O O Hf O O O Hf Hf Hf O O O Hf Hf O O O O O O O O O O O Hf O O Hf O Hf O Hf O O Hf Hf O O Hf O O Hf Hf Hf O O O O O Hf Hf Hf O O O O O O Hf O O O Hf Hf O O Hf Hf O O O O Eu Eu Eu O Pr O O O O O O Eu Pr Eu O O Eu O", "tags": "10001101011011010100010001101011110100110100101110011000110110110010001012112222121121221212222111111221211221212112211222212111121221121112221211111111111111111111", "positions_angstrom": [[1.108, 2.56, 12.046], [0.661, 9.747, 8.027], [6.392, 0.08, 5.762], [7.056, 6.276, 7.652], [9.947, 0.429, 12.558], [3.768, 5.451, 9.375], [3.548, 4.322, 8.274], [2.06, 0.305, 13.012], [1.014, 5.761, 5.404], [2.051, 8.592, 9.97], [6.745, 6.118, 12.451], [2.032, 4.522, 5.703], [1.728, 4.447, 16.14], [7.342, 8.738, 9.483], [0.21, 8.219, 5.909], [8.501, 2.131, 9.304], [8.786, 9.761, 6.752], [1.938, 6.128, 10.987], [6.623, 9.384, 8.176], [3.448, 2.837, 8.921], [7.683, 5.137, 8.583], [5.898, 7.209, 11.632], [4.848, 4.446, 7.304], [6.923, 8.059, 5.827], [3.56, 4.6, 5.051], [9.727, 6.956, 9.12], [6.795, 4.2, 9.552], [0.083, 6.417, 7.815], [1.669, 10.022, 9.296], [8.781, 2.547, 7.776], [7.605, 9.735, 10.741], [6.053, 2.889, 13.406], [1.383, 7.636, 11.094], [1.336, 8.176, 12.598], [0.452, 0.403, 5.649], [1.043, 4.887, 13.327], [10.4, 6.648, 6.205], [6.131, 1.59, 6.329], [8.792, 5.728, 9.638], [8.301, 8.752, 13.221], [1.228, 3.154, 5.254], [1.287, 3.309, 13.497], [7.602, 1.926, 6.889], [0.953, 1.858, 6.215], [10.358, 7.326, 10.568], [5.069, 4.354, 5.698], [8.744, 8.191, 8.838], [3.757, 4.366, 11.864], [6.785, 0.541, 12.963], [2.431, 1.623, 6.824], [10.278, 2.245, 7.269], [0.837, 0.936, 11.972], [5.847, 1.743, 12.288], [3.51, 1.493, 8.017], [5.62, 2.829, 5.378], [5.017, 1.381, 7.483], [7.28, 9.606, 12.342], [3.467, 5.612, 10.952], [8.871, 6.285, 5.719], [7.51, 2.915, 10.348], [1.019, 0.462, 10.422], [7.275, 6.494, 6.06], [8.38, 3.332, 11.626], [3.325, 1.142, 13.621], [2.263, 4.556, 7.315], [8.531, 4.134, 7.644], [6.496, 7.498, 10.131], [10.399, 9.663, 6.581], [6.222, 5.468, 5.305], [3.064, 0.186, 8.826], [4.294, 6.933, 11.519], [7.186, 9.444, 6.641], [8.31, 7.999, 18.705], [4.981, 9.153, 23.322], [6.58, 8.692, 16.45], [10.064, 6.824, 19.15], [10.217, 1.507, 21.32], [8.477, 6.713, 23.276], [8.483, 9.156, 23.324], [6.728, 2.754, 22.904], [6.907, 1.522, 19.25], [8.48, 0.096, 21.799], [10.647, 2.723, 14.452], [9.987, 0.264, 17.697], [4.978, 1.46, 23.271], [9.999, 1.679, 15.968], [4.983, 5.341, 21.798], [10.23, 9.477, 21.51], [5.218, 8.063, 19.138], [4.978, 3.904, 23.33], [1.492, 5.802, 19.55], [3.223, 1.5, 21.319], [1.483, 3.9, 23.334], [10.225, 6.754, 21.318], [6.732, 9.478, 21.507], [8.62, 2.794, 19.317], [6.402, 3.281, 18.459], [0.916, 0.206, 15.672], [3.063, 1.56, 19.232], [10.057, 5.464, 17.635], [3.517, 3.251, 18.26], [6.733, 8.006, 22.896], [6.726, 1.504, 21.316], [5.013, 4.452, 17.612], [8.478, 3.905, 23.334], [10.247, 1.57, 19.241], [8.248, 2.975, 16.258], [1.473, 1.458, 23.274], [10.227, 2.755, 22.908], [6.766, 6.802, 19.184], [6.732, 4.225, 21.514], [8.576, 0.334, 15.424], [8.48, 5.344, 21.804], [5.045, 5.551, 19.65], [8.406, 5.532, 19.688], [3.234, 8.003, 22.897], [1.484, 5.338, 21.802], [8.361, 9.412, 17.073], [3.41, 5.74, 17.649], [3.239, 6.75, 21.312], [8.473, 1.462, 23.277], [4.987, 6.711, 23.27], [10.231, 4.228, 21.522], [3.427, 6.96, 19.151], [4.98, 0.092, 21.796], [1.654, 4.243, 18.035], [9.248, 8.179, 15.851], [9.04, 5.858, 14.311], [1.445, 0.187, 19.548], [1.488, 6.709, 23.268], [8.474, 0.315, 19.751], [3.232, 4.222, 21.512], [10.231, 8.007, 22.902], [10.516, 2.854, 17.573], [1.433, 2.772, 19.565], [1.481, 9.15, 23.327], [8.374, 4.151, 17.874], [1.446, -0.73, 17.426], [4.975, 0.603, 19.591], [3.228, 9.474, 21.508], [1.479, 0.09, 21.801], [3.229, 2.754, 22.904], [2.97, 8.492, 17.989], [6.733, 6.753, 21.312], [1.738, 8.038, 15.287], [10.913, 8.232, 18.225], [6.661, 1.713, 15.339], [3.38, 8.38, 13.903], [4.51, 4.546, 13.916], [2.805, 2.702, 14.012], [7.178, 7.156, 14.745], [6.854, 5.643, 17.468], [5.268, 3.609, 15.876], [4.135, 0.301, 14.732], [3.054, 0.565, 17.528], [4.672, 6.696, 14.518], [6.254, 1.963, 10.756], [4.889, -0.829, 17.623], [9.267, 5.253, 12.18], [10.988, 6.072, 15.424], [5.893, 8.661, 12.443], [6.795, 0.57, 17.483], [10.454, 9.3, 14.152], [4.306, 1.3, 12.328]]}, "notes_on_the_results": {"known_limit": "Where our DFT code holds a lanthanide's 4f shell in the core, it uses pslibrary's PAW files with an added f projector. That projector was set by agreement with VASP, so a repeat in VASP isn't wholly independent. "}, "run_times": ["melt and quench of 2 cells with the learned potential PET-MAD, 64 runs (164 atoms): 2,054 to 5,279 s each on 4 vCPUs (AMD EPYC, Intel Xeon).", "r²SCAN relaxation in VASP, 128 runs (164 atoms): 1,186 to 5,922 s each on 16 vCPUs (AMD EPYC, Intel Xeon).", "HSE06 single point in VASP, 4 runs (164 atoms): 1,214 to 2,394 s each on 16 vCPUs (AMD EPYC)."]}